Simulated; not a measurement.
{"formula": "AgPb2IrO6", "space_group": "R3", "property": "relaxed structure and formation energy", "method": {"name": "r²SCAN", "program": "The DFT code, and the DFT code for spin–orbit coupling, in r²SCAN's locally collinear form", "known_error": "On oxides and halides in our tests, it missed measured formation enthalpies by 0.07 eV per atom and volumes by 1% on average. Its competing phases and elements may have used any of our builds. Put on one zero, their energies agreed within 0.13 meV per atom in nine of ten, but about one magnetic run in fifty ended in another state."}, "notes": ["A learned potential took the relaxation's first steps, and DFT finished it. No distortion of lower symmetry was looked for, except any that an order of spins or orbitals brings, so the crystal may be unstable against one.", "The values with spin–orbit coupling rest on a further run, with no atom moved and the spins started along c. All the others leave it out. In our tests on four compounds of Pb, formation energies lay 0.12 eV per atom below measured enthalpies on average without the coupling, and 0.03 below with it.", "The hull is built from a list of measured and predicted phases of these elements, in the same method. Most of those were relaxed by a learned potential and then loosely by DFT, which in a few left the potential's cell as it was.", "In our tests the cohesive energies of 22 transition metals missed by 0.4 eV per atom on average, and a compound carries its elements' errors in proportion.", "Without spin–orbit coupling, which lowers free atoms of Tl, Pb, Bi and Po, the cohesive energy is too high.", "A label such as Pb1 counts that element's sites, in the structure's order.", "The formation energy is relative to fcc Ag, fcc Pb, fcc Ir and O₂ molecules.", "Our list of phases has no other structure of this formula, so none was compared.", "Without a U, r²SCAN can turn an insulating oxide or halide with moments into a metal.", "The magnetic orders were compared without spin–orbit coupling, which is strong on Ir, and can change which is lowest.", "r²SCAN can give a metal moments that are too large, or that the real one lacks, and can choose the wrong order."], "caution": "Some of these results are doubtful; see the notes after them.", "structure": {"cell": {"a": 5.741, "c": 14.878}, "sites": [["Ag", "3a", 0, 0, 0], ["Pb", "3a", 0, 0, 0.2214], ["Pb", "3a", 0, 0, 0.7417], ["Ir", "3a", 0, 0, 0.526], ["O", "9b", 0.0077, 0.7359, 0.6074], ["O", "9b", 0.0753, 0.3574, 0.1238]], "relaxed_in": "r²SCAN", "before_relaxation": {"source": "a calculated one from the Alexandria database", "space_group": "R3", "cell": {"a": 5.829, "c": 15.179}, "sites": [["Ag", "3a", 0, 0, 0], ["Pb", "3a", 0, 0, 0.2291], ["Pb", "3a", 0, 0, 0.7512], ["Ir", "3a", 0, 0, 0.5386], ["O", "9b", 0.0007, 0.7343, 0.62], ["O", "9b", 0.0687, 0.3633, 0.1371]]}}, "values": {"formation_energy_eV_per_atom": -0.861, "energy_above_hull_meV_per_atom": 67, "cohesive_energy_eV_per_atom": 4.13, "band_gap_eV": 0.0, "states_at_fermi_level_per_eV_per_atom": 0.22, "unenhanced_sommerfeld_coefficient_mJ_per_K2_per_mol_of_atoms": 0.51, "density_g_per_cm3": 9.51, "volume_Å3_per_atom": 14.15, "magnetic_order": "antiferromagnetic", "kind_of_order_is_decided_in_this_method": true, "net_moment_μB_per_formula_unit": 0.0, "formation_energy_with_spin_orbit_eV_per_atom": -0.812, "band_gap_with_spin_orbit_eV": 0.0, "states_at_fermi_level_with_spin_orbit_per_eV_per_atom": 0.41, "dimensions_of_bonding": 3, "is_polar": true, "nearest_neighbours_Å": {"Ir–O": 1.94, "Ag–O": 2.27, "Pb–O": 2.29}, "neighbours": {"Ag": "6 O (3 at 2.27 and 3 at 2.63 Å) [AgO₆ octahedron, uneven bonds, angles 76 to 106°]", "Pb1": "6 O (3 at 2.29 and 3 at 2.37 Å)", "Pb2": "6 O (3 at 2.39 and 3 at 2.52 Å)", "Ir": "6 O (3 at 1.94 and 3 at 1.96 Å) [IrO₆ octahedron, angles 85 to 95°]", "O1": "1 Ir at 1.96 Å, 1 Ag at 2.27 Å and 2 Pb at 2.29 and 2.52 Å", "O2": "1 Ir at 1.94 Å, 2 Pb at 2.37 and 2.39 Å and 1 Ag at 2.63 Å"}, "shortest_distances_of_other_pairs_Å": {"Pb–Ir": 3.21, "Ag–Pb": 3.29, "Ag–Ir": 3.92, "Pb–Pb": 3.97}, "lowest_mixture_of_other_formulas": [{"formula": "Pb2Ir2O7", "space_group": "Fd-3m", "share_of_atoms": 0.55, "formation_energy_eV_per_atom": -1.102, "structure_is_from": "the Materials Project"}, {"formula": "Ag5Pb2O6", "space_group": "P-31m", "share_of_atoms": 0.26, "formation_energy_eV_per_atom": -0.571, "structure_is_from": "the Materials Project"}, {"formula": "PbO2", "space_group": "P4_2/mnm", "share_of_atoms": 0.18, "formation_energy_eV_per_atom": -0.964, "structure_is_from": "the Materials Project"}, {"formula": "O2", "space_group": "C2/m", "share_of_atoms": 0.01, "formation_energy_eV_per_atom": -0.028, "structure_is_from": "the Materials Project"}], "energy_above_that_mixture_meV_per_atom": 67}, "notes_on_the_results": {"notes": ["The states at the Fermi level are averaged over about 0.1 eV. Its bands overlap so little that this average may be what gives it most of them, so they and the Sommerfeld coefficient are only rough.", "Through its 6 O, Ag shares a face with 1 Pb, edges with 3 Pb, and corners with 3 Pb and 6 Ir. Through its 6 O, Pb1 shares a face with 1 Ag, edges with 3 Ir, and corners with 3 Ag and 6 Pb (Pb–O–Pb 113 to 128°). Through its 6 O, Pb2 shares a face with 1 Ir, edges with 3 Ag, and corners with 6 Pb (Pb–O–Pb 113 to 128°) and 3 Ir. Through its 6 O, Ir shares a face with 1 Pb, edges with 3 Pb, and corners with 6 Ag and 3 Pb.", "Against the structure on which the magnetic orders were first compared, the lowest one's relaxation strains the crystal by up to 1.3%.", "Any gap is under 0.05 eV, as the valence and conduction bands touch or nearly do.", "With spin–orbit coupling it has no gap, as the valence and conduction bands overlap by at least 0.23 eV. Without it there is none, as they overlap by at least 0.02 eV. The two overlaps come from different k-points, so a change in them needn't all be the coupling's.", "Spin–orbit coupling takes its largest spin moment from 0.58 to 0.34 μB.", "The run with the coupling was started afresh, and also from larger moments. The starts ended within 0.1 meV per atom of each other, and the first is given.", "With spin–orbit coupling, Ir's spin density can point many ways within each atom, and r²SCAN has no unique form for that. The run with it takes the locally collinear form, which follows the spin's direction at each point. The gap and Ir's spin can depend strongly on that choice, and on the code. The projected form, which is the DFT code's default and takes only the spin along one axis, tends to give narrower gaps, and the multicollinear form wider ones. None is known to be the most accurate. We haven't tested this form's energies or densities of states against another code."]}, "run_times": {"relaxation_and_ground_state": ["The learned potential PET-MAD, first guess at the structure, which DFT may not use (10 atoms): 9 s on 4 vCPUs (AMD EPYC).", "r²SCAN single point, 13 runs: from 12 s (10 atoms, 5×5×5 k-mesh, light settings) to 43 s (20 atoms, 64 k-points, spin-polarised, light settings) on 4 vCPUs (Intel Xeon), summing to 6.5 min.", "r²SCAN single point, 8 runs (spin-polarised): from 9 s (20 atoms, 49 k-points, light settings) to 35 s (20 atoms, 64 k-points, light settings) on 16 vCPUs, summing to 2.9 min.", "r²SCAN relaxation, 2 runs (spin-polarised): 14 s (10 atoms, 7×7×7 k-mesh, 7 steps) and 84 s (20 atoms, 196 k-points, 9 steps) on 16 vCPUs.", "r²SCAN single point with band energies, 3 runs (20 atoms, 392 k-points, spin-polarised): from 21 s (bands at 45 k-points) to 69 s (bands at 150 k-points) on 16 vCPUs, summing to 1.9 min.", "r²SCAN single point with band energies (20 atoms, 64 k-points, bands at 10 k-points, with the density of states on a finer mesh, spin-polarised): 65 s on 16 vCPUs (Intel Xeon).", "r²SCAN+SOC single point with band energies, 2 runs (20 atoms, 64 k-points, bands at 10 k-points, with a search for the band edges over many further k-points, with the density of states on a finer mesh): 7.7 to 8.6 min each on 16 vCPUs (Intel Xeon).", "Together these used 6.8 vCPU-hours."]}}